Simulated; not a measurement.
{"formula": "Na2O2", "space_group": "P-62m", "property": "relaxed structure and ground state", "method": {"name": "revPBE", "program": "dft", "in_general": "The crystal is relaxed with density functional theory in a plane-wave PAW code, using revPBE, a GGA functional, with spin. DFT starts from a learned potential's guess (PET-MAD or PET-OMat) where that lies near the starting structure, and from the starting structure too where the guess goes far. A few collinear magnetic orders are tried wherever a moment survives, and the relaxation keeps the starting symmetry unless such an order lowers it. All this is at 0 K, for perfectly ordered crystals, without zero-point energy, spin–orbit coupling, a Hubbard U or long-range dispersion forces."}, "notes": ["Its formula, as written here, counts as 2 formula units."], "structure": {"cell": {"a": 6.382, "c": 4.598}, "sites": [["Na", "3f", 0.3019, 0, 0], ["Na", "3g", 0.6365, 0, 0.5], ["O", "2e", 0, 0, 0.332], ["O", "4h", "1/3", "2/3", 0.1696]], "relaxed_in": "revPBE", "starting_structure": "a measured one from the Crystallography Open Database", "before_relaxation": {"space_group": "P-62m", "cell": {"a": 6.22, "c": 4.47}, "sites": [["Na", "3f", 0.276, 0, 0], ["Na", "3g", 0.634, 0, 0.5], ["O", "2e", 0, 0, 0.333], ["O", "4h", "1/3", "2/3", 0.167]]}}, "values": {"volume_Å3_per_atom": 13.51, "density_g_per_cm3": 2.4, "formation_energy_eV_per_atom": -0.946, "band_gap_eV": 1.84, "least_direct_gap_eV": 2.21, "magnetic_order": "none"}, "measured": ["Measured at an unlisted temperature: a = 6.220 Å and c = 4.470 Å (Tallman et al., Journal of the American Chemical Society 79, 2979, 1957; COD 4124685). The relaxed volume is 8.3% larger. In the measured cell, the relaxed fractional coordinates put every atom within 0.17 Å of its measured place."], "notes_on_the_results": {"notes": ["Relaxed Na₂O₂ (its formula unit is taken as NaO): space group P-62m, 12 atoms in the primitive cell, 13.51 Å³ per atom, 2.40 g/cm³", "Neighbours: Na1 has 6 O (4 at 2.37 and 2 at 2.46 Å). Na2 has 6 O (2 at 2.45 and 4 at 2.54 Å). O1 has 1 O at 1.55 Å and 6 Na (3 at 2.45 and 3 at 2.46 Å). O2 has 1 O at 1.56 Å and 6 Na (3 at 2.37 and 3 at 2.54 Å). The shortest Na–Na distance is 3.14 Å.", "DFT ends in this structure both from the starting structure and from a learned potential's guess.", "Formation energy: −0.946 eV per atom, from bcc Na (space group Im-3m) and O₂ molecules.", "Magnetism: no moments survive from a start with parallel spins.", "Band gap (revPBE): 1.84 eV, indirect, from Γ to A. The least direct gap is 2.21 eV, at A."]}, "run_times": {"this_calculation": ["revPBE single point, 3 runs (12 atoms): from 6 s (288 k-points) to 9 s (80 k-points, spin-polarised) on 4 vCPUs, summing to 24 s.", "revPBE relaxation, 2 runs (12 atoms, 80 k-points): 5 s (5 steps) and 6 s (7 steps) on 4 vCPUs (AMD EPYC).", "revPBE single point with band energies, 3 runs (12 atoms, 80 k-points): from 6 s (bands at 11 k-points) to 12 s (bands at 64 k-points) on 4 vCPUs, summing to 26 s.", "Together these used 4.1 vCPU-minutes."]}}